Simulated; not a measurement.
{"formula": "La3Ni2IrZn3", "space_group": "P-62m", "property": "orbital make-up of the electronic states", "method": {"name": "r²SCAN, with Löwdin's projections of the states", "program": "our DFT code", "known_error": "In our tests on 61 crystals, our DFT code and VASP agreed within 0.05 eV on a centre and 1 point on a share nine times in ten, but another choice of orbitals often changes a share by 10 to 60% of itself, and typically moves a centre by 0.1 eV, or by 0.3 for an early metal's d and 0.7 for a metal's p."}, "notes": ["Our DFT code projects the states on free atoms' orbitals, made orthogonal by Löwdin's method, and our own script averages over energy, so counts and shares are approximate.", "A shell's centre is the mean energy of the middle 80% of its filled states, over all its element's atoms, and its marks are the means around their 10% and 90% points. Its count includes its share of the bonds, so a formally empty shell has one too.", "In our tests against measurement (in arXiv:1505.05245 and arXiv:2007.11150), r²SCAN put the d states of Zn and Cd 1.6 to 3.2 eV too high.", "Energies are from the Fermi level, and states are counted down to −12 eV, or −17 for La 5d and Zn 3d. A shell may have gaps between its marks, so its centre is a mean and needn't be a level. Weight in a distant band can pull a mark far out, and the centre too.", "Densities of states are of both spins, and are converged to about 5%, except beside narrow peaks and in dips. Those at the Fermi level are averaged over about 0.1 eV, so beside a steep edge they take in its tail.", "The rest of the states lies in shells that aren't named, such as most elements' outer s, or in no orbital, as between the atoms. Most metals' empty p shells aren't projected on, so their neighbours' counts and shares take in part of that weight.", "The d shell of La is wide enough to take in part of the neighbours' states, so its weight in the filled states and at the Fermi level can be too high.", "The f shell of La is empty in the free atom, so its count is mixed in from other states, and its weight in the filled states and at the Fermi level depends much on the projection.", "These states are calculated without spin–orbit coupling, which would split Ir 5d."], "structure": {"cell": {"a": 7.249, "c": 4.001}, "sites": [["La", "3f", 0.4169, 0, 0], ["Ni", "2d", "1/3", "2/3", 0.5], ["Ir", "1a", 0, 0, 0], ["Zn", "3g", 0.7668, 0, 0.5]], "relaxed_in": "r²SCAN", "starting_structure": "a calculated one from the Open Quantum Materials Database"}, "values": {"filled_shells": {"La 5d": {"electrons_per_atom": 2.6, "centre_eV": -2.28, "lower_mark_eV": -5.1, "upper_mark_eV": -0.4}, "La 4f": {"electrons_per_atom": 0.2, "centre_eV": -1.57, "lower_mark_eV": -3.4, "upper_mark_eV": -0.2}, "Ni 3d": {"electrons_per_atom": 8.9, "centre_eV": -1.78, "lower_mark_eV": -2.3, "upper_mark_eV": -1.3}, "Ir 5d": {"electrons_per_atom": 8.4, "centre_eV": -2.35, "lower_mark_eV": -4.4, "upper_mark_eV": -1.1}, "Zn 3d": {"electrons_per_atom": 9.9, "centre_eV": -7.19, "lower_mark_eV": -7.4, "upper_mark_eV": -7.0}}, "states_at_the_fermi_level_per_eV_per_atom": 0.58, "mean_states_per_eV_per_atom_in_ranges_from_the_fermi_level": {"−1.5 to 0 eV": 0.59, "−0.3 to 0 eV": 0.59, "0 to 0.3 eV": 0.68, "0 to 1.5 eV": 0.74}, "shares_at_the_fermi_level_percent": {"La 5d": 46, "Ni 3d": 11, "Ir 5d": 8, "La 4f": 6, "the rest": 29}, "states_at_the_fermi_level_per_eV_per_atom_of_its_element": {"La 5d": 0.82, "La 4f": 0.11, "Ni 3d": 0.28, "Ir 5d": 0.4, "Zn 3d": 0.009}}, "ground_state": {"method": "r²SCAN", "program": "our DFT code", "energy_above_hull_meV_per_atom": 65, "magnetic_order": "none"}, "notes_on_the_results": {"notes": ["Within 1.5 eV of the Fermi level the density of states, per eV and atom and averaged over about 0.1 eV, is highest (1.88) at the lower end of that range. Within 1.5 eV of the Fermi level it is lowest (0.29) at the upper end of that range."]}, "run_times": {"this_property": ["Our DFT code, r²SCAN single point with density of states (9 atoms, 324 k-points, 1,936-point k-mesh for the density of states): 23 s on 16 vCPUs (AMD EPYC)."]}}